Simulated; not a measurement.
{"molecule": "Ir(MeCp)(chd)", "what": "How (1,3-cyclohexadiene)(methylcyclopentadienyl)iridium ionises, takes up an electron and breaks into ions, in the gas", "formula": "C12H15Ir", "ligands": {"MeCp": "methylcyclopentadienyl", "chd": "1,3-cyclohexadiene"}, "about": "Each species is calculated as one molecule in vacuum, in its lowest form found. Molecules are chosen to fill series, and some have never been made.", "series": ["The ions of Ir(chd)X, in the gas", "The ions of Ir(MeCp)L (L neutral), in the gas", "Ions by the loss of X from Ir(chd)X, in the gas", "Ions by the loss of MeCp from Ir(MeCp)L (L neutral), in the gas", "Ions by the loss of chd from Ir(chd)X, in the gas", "Ions by the loss of L from Ir(MeCp)L (L neutral), in the gas"], "method": {"program": "PySCF 2.15.1, with density fitting. Our own code converges most of its orbitals, by direct minimisation, moves the atoms, and does some of its sums in a faster order.", "structures": "Relaxed in ωB97X-D3(BJ) and def2-TZVP (def2-SVP on C and H past 12 atoms), with core potentials beyond Kr, and with diffuse s and p functions for an anion. Differences of its forces gave the harmonic vibrations. Hirshfeld's charges and spins rest on spherical, spin-restricted Hartree–Fock atoms in their ground configurations, with fractional fillings.", "search": "A neutral's shapes, conformers and spins were searched with the learned potential OrbMol-v2, and then with DFT. Each ion was relaxed in its likely spins, first in def2-SVP, from the neutral's structure, from forms that the potential proposed and, with up to 8 atoms, from stretched and bent ones. It's the lowest form that any start reached, even if its bonds changed. Other isomers weren't searched for, and may lie lower. For Ir(MeCp)(chd)⁻, a low form with other bonds that the search had passed over was then tried in ωB97M-V. Whatever its spin, such a further form is given only if, with the shared terms, it's over 0.05 eV below the first in ωB97M-V, and below it in another functional too.", "energies": "Differences of single points on those structures, with all electrons and scalar relativity (X2C), in x2c-TZVPPall with diffuse s, p and d functions (on H, x2c-TZVPall with a diffuse s). Each electronic state is the lowest found in ωB97X-D3(BJ), and the other methods start from it. Open shells are unrestricted, and so is a singlet where that was found to lower it. The main method is ωB97M-V, whose VV10 term is added after convergence, and B2GP-PLYP is a double hybrid. Each species has the spin that is lowest in ωB97M-V, unless all three other functionals put another lower. PBE0, and r²SCAN more so, tend to spread a hole or an extra electron too widely, which makes such ions too stable. An anion counts only if it holds its electron, in ωB97M-V and at its own structure, since the energy of one that doesn't depends on the basis.", "shared_terms": "Every method's value includes the same spin–orbit shift, from two-component X2C with Boettger's screening, in a split-valence basis, with 30% exact and 70% non-collinear Slater exchange, whose spin part is scaled where a transition metal's spin would otherwise change. In tests that scaling itself lowered a state by up to 0.14 eV (2% of an ionisation energy), and which states had it isn't recorded. The shift can also miss much of a degenerate level's lowering, which matters most in small radicals of heavy metals. Adiabatic values and thresholds are for 0 K, with the same unscaled zero-point energies. Vertical ones have none. An affinity is positive where the anion lies below the neutral.", "neutrals_whose_search_was_refined_in_PBE0-D3(BJ)_in_dft": ["Ir(MeCp)(chd)", "Ir(chd)", "MeCp", "Ir(MeCp)", "chd"]}, "checks_against_measurements": ["On 24 measured vertical ionisation energies of transition metals' compounds (d⁰ and d¹⁰ halides and oxides, metallocenes and two carbonyls), ωB97M-V is off by a mean of 0.22 eV (2.3%), which passes the limit of 5% that was set beforehand, as do its trends. It had no case like this one, so this counts as unchecked.", "On 23 measured adiabatic ionisation energies of transition metals' compounds (small oxides, carbonyls, Cp compounds and three monofluorides), ωB97M-V is off by a mean of 0.22 eV (2.9%), which passes the limit of 5% that was set beforehand, as do its trends. It had no case like this one, so this counts as unchecked.", "On 36 measured adiabatic electron affinities of transition metals' compounds (mostly oxides and carbonyls, with only two halides), ωB97M-V is off by a mean of 0.20 eV (9.8%), which passes the limit of 12% that was set beforehand, as do its trends. It had no case like this one, so this counts as unchecked.", "On 14 measured vertical detachment energies (two thirds of them of metal halides' closed-shell anions), ωB97M-V is off by a mean of 0.13 eV (2.7%), but that is too few to judge. It gave no value for 1 more. Its mean signed error is -2.0%, and its largest is 0.22 eV. Its differences between related molecules are 17% off, and 5 of the 5 that are clearly not zero have the right sign. The other methods' mean errors are PBE0-D3(BJ) 11.1% on 14, r²SCAN-D4 15.0% on 14, B2GP-PLYP-D3(BJ) 5.4% on 14, CCSD(T) 1.2% on 14.", "On 16 measured thresholds of dissociative ionisation (of halomethanes, three hydrides and three carbonyls), ωB97M-V is off by a mean of 0.25 eV (2.1%), which passes the limit of 3% that was set beforehand, as do its trends. It had no case like this one, so this counts as unchecked.", "Vertical affinities and the other thresholds have no check of their own."], "check_of_the_search": "120 of these molecules, of up to 25 atoms, were drawn at random and calculated again from other starts, with twice the search. Of 63 main-group ones, 59 kept their ionisation energies and adiabatic affinity within 0.05 eV (about 0.5% of an ionisation energy), and in 1 a value changed by over 0.2 eV or only one search found the ion. Of 57 with a transition metal, 54 kept their ionisation energies and adiabatic affinity within 0.05 eV (about 0.5% of an ionisation energy), and in none a value changed by over 0.2 eV or only one search found the ion.", "check_in_a_second_code": "Psi4 1.11 repeated ωB97M-V's single points for 56 small molecules drawn at random, from its own first guess and with no search for the electronic state. Of 99 adiabatic ionisation energies and affinities, 88 agree within 0.02 eV (about 0.2% of an ionisation energy, or 1% of an affinity), and 9 differ by over 0.1 eV. In 8 of those Psi4's total energies are the higher, as they would be if it stopped in a higher state. The median difference is 0.3 meV. ", "doubts": ["Some of these results are doubtful; see the notes after them."], "ionisation": {"vertical_ionisation_energy": {"eV": {"ωB97M-V": 7.17, "PBE0-D3(BJ)": 7.06, "r²SCAN-D4": 7.0, "B2GP-PLYP-D3(BJ)": 7.2}, "agreement": "They agree on its sign, and span 0.20 eV (3% of ωB97M-V's).", "of_which_eV": {"spin–orbit": -0.06}}, "adiabatic_ionisation_energy": {"eV": {"ωB97M-V": 6.64, "PBE0-D3(BJ)": 6.58, "r²SCAN-D4": 6.53, "B2GP-PLYP-D3(BJ)": 6.68}, "agreement": "They agree on its sign, and span 0.15 eV (2% of ωB97M-V's).", "of_which_eV": {"zero-point": 0.02, "spin–orbit": -0.05}}, "the_ion's_relaxation_from_the_neutral's_structure_in_ωB97M-V_eV": -0.55, "the_orbital_that_is_emptied_in_ωB97M-V": {"percent_on": {"C 2p": 51, "Ir 5d": 40}, "rms_radius_Å": 2.0, "without_that_electron_it_is_a": "doublet"}}, "attachment": {"adiabatic_electron_affinity": {"the_ion_is": "rearranged", "eV": {"ωB97M-V": -0.82, "PBE0-D3(BJ)": -0.86, "r²SCAN-D4": -0.7, "B2GP-PLYP-D3(BJ)": -0.94}, "agreement": "They agree on its sign, and span 0.24 eV (29% of ωB97M-V's).", "of_which_eV": {"zero-point": 0.16, "spin–orbit": -0.01}}, "anion's_vertical_detachment_energy": {"the_ion_is": "rearranged", "eV": {"ωB97M-V": 1.24, "PBE0-D3(BJ)": 1.21, "r²SCAN-D4": 1.24, "B2GP-PLYP-D3(BJ)": 1.2}, "agreement": "They agree on its sign, and span 0.04 eV (3% of ωB97M-V's).", "of_which_eV": {"spin–orbit": -0.08}}, "the_extra_electron's_orbital_in_the_relaxed_anion_in_ωB97M-V": {"percent_on": {"Ir 5d": 52, "C 2p": 34, "Ir 6s": 6}, "rms_radius_Å": 2.0, "without_that_electron_it_is_a": "singlet"}, "notes": ["At the neutral's structure, Ir(MeCp)(chd)⁻ isn't bound in these calculations, so no vertical affinity is given.", "Ir(MeCp)(chd)⁻ has 1 stretched or broken Ir–C bond (3.59 Å).", "A spectrum is unlikely to show the adiabatic value, since that form is so unlike the neutral, and a barrier may lie between them.", "In the search's def2-SVP, the lowest form with the neutral's bonds is a doublet 0.2 eV higher, which may not be a minimum.", "In ωB97M-V the anion lies above the neutral and a free electron, so it's at best metastable."]}, "breaking": {"a_threshold_is": "The least energy that an electron has to bring, for two parts at rest in their lowest forms. An ion can appear later than that, since no barrier or rate of breaking is calculated, and attachment happens only at the molecule's resonances, which aren't calculated either. A negative threshold means that the step gives out energy. To break a bond into neutrals or an ion pair, an electron usually has to excite the molecule first, which can take several eV more than the energy given. Only the breaks that are listed were calculated, and another, such as one within a ligand or the loss of H2 or HX, may need less.", "breaks": [{"parts": [{"species": "Ir(chd)", "name": "(1,3-cyclohexadiene)iridium", "spins": {"Ir(chd)": "doublet", "Ir(chd)⁺": "singlet", "Ir(chd)⁻": "triplet"}, "in_ωB97M-V_eV": {"adiabatic ionisation energy": 5.97, "adiabatic electron affinity": 0.69}}, {"species": "MeCp", "name": "methylcyclopentadienyl radical", "spins": {"MeCp": "doublet", "MeCp⁺": "triplet", "MeCp⁻": "singlet"}, "in_ωB97M-V_eV": {"adiabatic ionisation energy": 8.0, "adiabatic electron affinity": 1.6}}], "thresholds": [{"bond dissociation energy at 0 K": "Ir(MeCp)(chd) → Ir(chd) + MeCp", "eV": {"ωB97M-V": 5.57, "PBE0-D3(BJ)": 5.44, "r²SCAN-D4": 5.18, "B2GP-PLYP-D3(BJ)": 5.72}, "agreement": "They agree on its sign, and span 0.54 eV (10% of ωB97M-V's).", "of_which_eV": {"zero-point": -0.18, "spin–orbit": -0.02}}, {"dissociative ionisation": "e⁻ + Ir(MeCp)(chd) → Ir(chd)⁺ + MeCp + 2 e⁻", "eV": {"ωB97M-V": 11.54, "PBE0-D3(BJ)": 11.45, "r²SCAN-D4": 11.35, "B2GP-PLYP-D3(BJ)": 11.7}, "agreement": "They agree on its sign, and span 0.35 eV (3% of ωB97M-V's).", "of_which_eV": {"zero-point": -0.14, "spin–orbit": 0.07}, "dissociation_energy_of_Ir(MeCp)(chd)⁺_into_these_in_ωB97M-V_eV": 4.9}, {"dissociative ionisation": "e⁻ + Ir(MeCp)(chd) → Ir(chd) + MeCp⁺ + 2 e⁻", "eV": {"ωB97M-V": 13.57, "PBE0-D3(BJ)": 13.34, "r²SCAN-D4": 13.03, "B2GP-PLYP-D3(BJ)": 13.6}, "agreement": "They agree on its sign, and span 0.57 eV (4% of ωB97M-V's).", "of_which_eV": {"zero-point": -0.15, "spin–orbit": -0.02}, "dissociation_energy_of_Ir(MeCp)(chd)⁺_into_these_in_ωB97M-V_eV": 6.93}, {"dissociative attachment": "e⁻ + Ir(MeCp)(chd) → Ir(chd)⁻ + MeCp", "eV": {"ωB97M-V": 4.88, "PBE0-D3(BJ)": 4.75, "r²SCAN-D4": 4.45, "B2GP-PLYP-D3(BJ)": 5.08}, "agreement": "They agree on its sign, and span 0.63 eV (13% of ωB97M-V's).", "of_which_eV": {"zero-point": -0.25, "spin–orbit": 0.0}, "dissociation_energy_of_Ir(MeCp)(chd)⁻_into_these_in_ωB97M-V_eV": 4.06}, {"dissociative attachment": "e⁻ + Ir(MeCp)(chd) → Ir(chd) + MeCp⁻", "eV": {"ωB97M-V": 3.97, "PBE0-D3(BJ)": 3.89, "r²SCAN-D4": 3.68, "B2GP-PLYP-D3(BJ)": 4.07}, "agreement": "They agree on its sign, and span 0.39 eV (10% of ωB97M-V's).", "of_which_eV": {"zero-point": -0.2, "spin–orbit": -0.02}, "dissociation_energy_of_Ir(MeCp)(chd)⁻_into_these_in_ωB97M-V_eV": 3.15}, {"ion pair": "e⁻ + Ir(MeCp)(chd) → Ir(chd)⁺ + MeCp⁻ + e⁻", "eV": {"ωB97M-V": 9.94, "PBE0-D3(BJ)": 9.91, "r²SCAN-D4": 9.84, "B2GP-PLYP-D3(BJ)": 10.04}, "agreement": "They agree on its sign, and span 0.20 eV (2% of ωB97M-V's).", "of_which_eV": {"zero-point": -0.16, "spin–orbit": 0.07}}]}, {"parts": [{"species": "Ir(MeCp)", "name": "(methylcyclopentadienyl)iridium", "spins": {"Ir(MeCp)": "triplet", "Ir(MeCp)⁺": "doublet", "Ir(MeCp)⁻": "quartet"}, "in_ωB97M-V_eV": {"adiabatic ionisation energy": 6.18, "adiabatic electron affinity": 1.07}}, {"species": "chd", "name": "1,3-cyclohexadiene", "spins": {"chd": "singlet", "chd⁺": "doublet"}, "in_ωB97M-V_eV": {"adiabatic ionisation energy": 7.93}, "notes": ["No form of chd⁻ was found that holds its electron and lies less than 1 eV above chd, in ωB97X-D3(BJ) and without zero-point energy."]}], "thresholds": [{"bond dissociation energy at 0 K": "Ir(MeCp)(chd) → Ir(MeCp) + chd", "eV": {"ωB97M-V": 4.83, "PBE0-D3(BJ)": 4.95, "r²SCAN-D4": 4.84, "B2GP-PLYP-D3(BJ)": 5.26}, "agreement": "They agree on its sign, and span 0.43 eV (9% of ωB97M-V's).", "of_which_eV": {"zero-point": -0.14, "spin–orbit": -0.06}}, {"dissociative ionisation": "e⁻ + Ir(MeCp)(chd) → Ir(MeCp)⁺ + chd + 2 e⁻", "eV": {"ωB97M-V": 11.01, "PBE0-D3(BJ)": 11.17, "r²SCAN-D4": 11.21, "B2GP-PLYP-D3(BJ)": 11.38}, "agreement": "They agree on its sign, and span 0.37 eV (3% of ωB97M-V's).", "of_which_eV": {"zero-point": -0.13, "spin–orbit": -0.04}, "dissociation_energy_of_Ir(MeCp)(chd)⁺_into_these_in_ωB97M-V_eV": 4.37}, {"dissociative ionisation": "e⁻ + Ir(MeCp)(chd) → Ir(MeCp) + chd⁺ + 2 e⁻", "eV": {"ωB97M-V": 12.75, "PBE0-D3(BJ)": 12.75, "r²SCAN-D4": 12.56, "B2GP-PLYP-D3(BJ)": 13.26}, "agreement": "They agree on its sign, and span 0.70 eV (5% of ωB97M-V's).", "of_which_eV": {"zero-point": -0.17, "spin–orbit": -0.06}, "dissociation_energy_of_Ir(MeCp)(chd)⁺_into_these_in_ωB97M-V_eV": 6.11}, {"dissociative attachment": "e⁻ + Ir(MeCp)(chd) → Ir(MeCp)⁻ + chd", "eV": {"ωB97M-V": 3.75, "PBE0-D3(BJ)": 3.87, "r²SCAN-D4": 3.67, "B2GP-PLYP-D3(BJ)": 4.15}, "agreement": "They agree on its sign, and span 0.48 eV (13% of ωB97M-V's).", "of_which_eV": {"zero-point": -0.17, "spin–orbit": 0.01}, "dissociation_energy_of_Ir(MeCp)(chd)⁻_into_these_in_ωB97M-V_eV": 2.93}, {"ion pair": "e⁻ + Ir(MeCp)(chd) → Ir(MeCp)⁻ + chd⁺ + e⁻", "eV": {"ωB97M-V": 11.68, "PBE0-D3(BJ)": 11.67, "r²SCAN-D4": 11.39, "B2GP-PLYP-D3(BJ)": 12.15}, "agreement": "They agree on its sign, and span 0.76 eV (7% of ωB97M-V's).", "of_which_eV": {"zero-point": -0.2, "spin–orbit": 0.01}}]}], "notes": ["In ωB97M-V the lowest dissociative ionisation here is e⁻ + Ir(MeCp)(chd) → Ir(MeCp)⁺ + chd + 2 e⁻, at 11.01 eV. It's the lowest in the other methods too.", "In ωB97M-V the lowest dissociative attachment here is e⁻ + Ir(MeCp)(chd) → Ir(MeCp)⁻ + chd, at 3.75 eV. Another is lower in B2GP-PLYP-D3(BJ)."]}, "structures": [{"species": "Ir(MeCp)(chd)", "spin": "singlet", "in_ωB97X-D3(BJ)": {"parts": [{"part": "Ir", "count": 1, "Hirshfeld_charge_e": 0.15}, {"part": "MeCp", "count": 1, "distances_Å": {"Ir–C": [2.184, 2.196, 2.2, 2.258, 2.264]}, "Hirshfeld_charge_e": -0.01}, {"part": "chd", "count": 1, "distances_Å": {"Ir–C": [2.108, 2.109, 2.115, 2.119]}, "Hirshfeld_charge_e": -0.14}], "angles_degrees": {"MeCp–Ir–chd": [175]}, "zero_point_energy_eV": 6.526, "atoms_Å": "Ir 0.000 0.000 0.000; C -2.008 0.084 1.029; C -1.563 -1.272 0.883; C -2.289 -2.370 0.162; C -0.339 -1.415 1.629; C -0.024 -0.128 2.192; C -1.063 0.787 1.837; H -2.916 0.499 0.592; H -2.865 -1.969 -0.685; H -2.990 -2.883 0.841; H -1.581 -3.114 -0.229; H 0.218 -2.339 1.772; H 0.842 0.100 2.811; H -1.118 1.836 2.125; C 1.601 -1.318 -2.245; C 2.657 -0.599 -1.391; C 1.986 0.484 -0.555; C 1.052 1.399 -1.177; C 0.068 0.730 -1.976; C 0.230 -0.709 -1.979; H 1.841 -1.253 -3.322; H 1.564 -2.391 -1.997; H 3.448 -0.152 -2.021; H 3.159 -1.308 -0.714; H 2.627 0.925 0.218; H 1.010 2.473 -0.981; H -0.772 1.262 -2.430; H -0.610 -1.274 -2.402"}}, {"species": "Ir(MeCp)(chd)⁺", "spin": "doublet", "⟨S²⟩_in_ωB97M-V": 0.76, "starts_relaxed": {"by the learned potential": 30, "by DFT": 3}, "in_ωB97X-D3(BJ)": {"parts": [{"part": "Ir", "count": 1, "Hirshfeld_charge_e": 0.28, "Hirshfeld_spin": 0.46}, {"part": "MeCp", "count": 1, "distances_Å": {"Ir–C": [2.193, 2.199, 2.205, 2.218, 2.221]}, "Hirshfeld_charge_e": 0.38, "Hirshfeld_spin": 0.23}, {"part": "chd", "count": 1, "distances_Å": {"Ir–C": [2.15, 2.152, 2.167, 2.172]}, "Hirshfeld_charge_e": 0.35, "Hirshfeld_spin": 0.31}], "angles_degrees": {"MeCp–Ir–chd": [163]}, "zero_point_energy_eV": 6.544, "atoms_Å": "Ir 0.000 0.000 0.000; C 2.051 0.542 0.558; C 1.491 1.634 -0.193; C 1.329 3.047 0.277; C 1.166 1.124 -1.497; C 1.534 -0.261 -1.553; C 2.112 -0.610 -0.291; H 2.413 0.600 1.584; H 0.492 3.543 -0.234; H 1.163 3.088 1.362; H 2.246 3.616 0.054; H 0.718 1.699 -2.308; H 1.433 -0.919 -2.415; H 2.491 -1.594 -0.010; C -1.653 -1.510 1.868; C -1.977 -2.084 0.468; C -1.788 -1.056 -0.636; C -2.087 0.316 -0.423; C -1.770 0.847 0.877; C -1.196 -0.060 1.806; H -2.539 -1.550 2.524; H -0.877 -2.109 2.367; H -1.351 -2.961 0.249; H -3.022 -2.436 0.420; H -1.862 -1.428 -1.662; H -2.382 0.983 -1.235; H -1.822 1.923 1.061; H -0.796 0.362 2.733"}}, {"species": "Ir(MeCp)(chd)⁻", "spin": "doublet", "⟨S²⟩_in_ωB97M-V": 0.75, "starts_relaxed": {"by the learned potential": 26, "by DFT": 3}, "in_ωB97X-D3(BJ)": {"parts": [{"part": "Ir", "count": 1, "Hirshfeld_charge_e": 0.05, "Hirshfeld_spin": 0.71}, {"part": "MeCp", "count": 1, "distances_Å": {"Ir–C": [2.232, 2.242, 2.255, 2.27, 2.281]}, "Hirshfeld_charge_e": -0.46, "Hirshfeld_spin": 0.19}, {"part": "chd", "count": 1, "distances_Å": {"Ir–C": [2.064, 2.094, 3.031, 3.586]}, "Hirshfeld_charge_e": -0.59, "Hirshfeld_spin": 0.1}], "angles_degrees": {"MeCp–Ir–chd": [167]}, "zero_point_energy_eV": 6.369, "atoms_Å": "Ir 0.000 0.000 0.000; C -1.974 0.137 1.112; C -1.512 -1.223 1.097; C -2.245 -2.399 0.517; C -0.275 -1.274 1.825; C 0.036 0.064 2.254; C -1.010 0.933 1.820; H -2.901 0.495 0.663; H -2.832 -2.094 -0.364; H -2.937 -2.855 1.249; H -1.533 -3.173 0.188; H 0.301 -2.174 2.041; H 0.915 0.361 2.827; H -1.074 2.005 2.010; C 1.805 -1.165 -2.307; C 3.000 -0.506 -1.605; C 2.964 0.996 -1.755; C 1.784 1.645 -1.815; C 0.472 0.966 -1.798; C 0.476 -0.508 -1.943; H 1.967 -1.093 -3.404; H 1.776 -2.242 -2.058; H 3.951 -0.918 -1.992; H 2.948 -0.760 -0.528; H 3.907 1.558 -1.728; H 1.783 2.744 -1.858; H -0.340 1.548 -2.255; H -0.356 -0.932 -2.531"}}], "notes_on_the_results": {"doubts": ["The methods disagree on the spin of MeCp⁺: the singlet is lower in ωB97M-V, by up to 0.04 eV. The relaxed MeCp⁺ is taken as the triplet in every method."]}, "run_times": ["ωB97X-D3(BJ) relaxations of a neutral species, with its vibrations, and its single points in four functionals and with spin–orbit coupling, and its ions at that structure, its Hartree–Fock orbitals and its dipole in small fields, in PySCF (28 atoms): 2,119 s on 16 vCPUs (AMD EPYC).", "search over the ions' shapes, conformers and spins, with the learned potential OrbMol-v2, 5 runs (13 to 28 atoms): 45 to 326 s each on 4 vCPUs (AMD EPYC).", "ωB97X-D3(BJ) relaxations of a cation, with its vibrations, and its single points in four functionals and with spin–orbit coupling, in PySCF (28 atoms): 4,150 s on 16 vCPUs (AMD EPYC).", "ωB97X-D3(BJ) relaxations of an anion, with its vibrations, and its single points in four functionals and with spin–orbit coupling, in PySCF (28 atoms): 3,983 s on 16 vCPUs (AMD EPYC).", "ωB97X-D3(BJ) relaxations of an anion, with a single point in ωB97M-V, in PySCF (28 atoms): 248 s on 16 vCPUs (Intel Xeon).", "ωB97X-D3(BJ) relaxations of a neutral species, with its vibrations, and its single points in four functionals and with spin–orbit coupling, and its ions at that structure, its Hartree–Fock orbitals and its dipole in small fields, in PySCF, 2 runs (14 to 15 atoms): 1,302 to 1,751 s each on 8 vCPUs (AMD EPYC).", "ωB97X-D3(BJ) relaxations of a cation, with its vibrations, and its single points in four functionals and with spin–orbit coupling, in PySCF, 2 runs (14 to 15 atoms): 518 to 809 s each on 8 vCPUs (AMD EPYC).", "ωB97X-D3(BJ) relaxations of an anion, with its vibrations, and its single points in four functionals and with spin–orbit coupling, in PySCF, 2 runs (14 to 15 atoms): 1,558 to 2,022 s each on 8 vCPUs (AMD EPYC).", "ωB97X-D3(BJ) relaxations of a neutral species, with its vibrations, and its single points in four functionals and with spin–orbit coupling, and its ions at that structure, its Hartree–Fock orbitals and its dipole in small fields, in PySCF, 2 runs (13 to 14 atoms): 356 to 669 s each on 4 vCPUs (AMD EPYC).", "ωB97X-D3(BJ) relaxations of a cation, with its vibrations, and its single points in four functionals and with spin–orbit coupling, in PySCF, 2 runs (13 to 14 atoms): 268 to 481 s each on 4 vCPUs (AMD EPYC).", "ωB97X-D3(BJ) relaxations of an anion, with its vibrations, and its single points in four functionals and with spin–orbit coupling, in PySCF (13 atoms): 534 s on 4 vCPUs (AMD EPYC).", "ωB97X-D3(BJ) relaxations of an anion, in PySCF (14 atoms): 157 s on 4 vCPUs (AMD EPYC)."]}